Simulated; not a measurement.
{"formula": "Na3Fe(NH3)(CN)5·7H2O", "space_group": "P-1", "property": "relaxed structure and formation energy", "method": {"name": "r²SCAN+rVV10", "program": "dft", "known_error": "On molecular and organic crystals with hydrogen in our tests, none with a Hubbard U, it put 14 formation energies 0.1 eV per atom below their measured enthalpies, and made volumes 5% too small, on average. Its competing phases and elements may have used any of our builds. Put on one zero, their energies agreed within 0.13 meV per atom in nine of ten, but about one magnetic run in fifty ended in another state."}, "notes": ["DFT took every step of the relaxation. No distortion of lower symmetry was looked for, except any that an order of spins or orbitals brings, so the crystal may be unstable against one.", "The hull is built from a list of measured and predicted phases of these elements, in the same method. Most of those were relaxed by a learned potential and then loosely by DFT, which in a few left the potential's cell as it was.", "In our tests the cohesive energies of 22 transition metals missed by 0.4 eV per atom on average, and a compound carries its elements' errors in proportion.", "The formation energy leaves out zero-point energy, which matters with so much hydrogen, and in our tests those of compounds rich in N–H bonds lay 0.06 to 0.19 eV per atom below their measured enthalpies.", "A label such as Na1 counts that element's sites, in the structure's order.", "The gap in r²SCAN+rVV10 is typically 20 to 30% too narrow, by our tests."], "caution": "Some of these results are doubtful; see the notes after them.", "values": {"formation_energy_eV_per_atom": -0.72, "energy_above_hull_meV_per_atom": 111, "cohesive_energy_eV_per_atom": 4.19, "band_gap_eV": 3.87, "gap_is_direct": true, "least_direct_gap_eV": 3.87, "density_g_per_cm3": 1.76, "volume_Å3_per_atom": 9.61, "magnetic_order": "none", "dimensions_of_bonding": 3, "is_polar": false, "nearest_neighbours_Å": {"O–H": 0.97, "N–H": 1.01, "C–N": 1.17, "Fe–C": 1.81, "Na–O": 2.25}, "neighbours": {"Na1": "4 O at 2.32 to 2.47 Å and 2 N at 2.56 and 2.73 Å [NaO₄N₂ octahedron, angles 73 to 106°]", "Na2": "5 O at 2.25 to 2.52 Å and 1 N at 2.53 Å [NaO₅N octahedron, uneven bonds, angles 81 to 100°]", "Na3": "3 O (1 at 2.35, 1 at 2.38 and 1 at 2.41 Å) and 3 N (1 at 2.49 and 2 at 2.53 Å) [NaO₃N₃ octahedron, angles 77 to 101°]", "Fe": "5 C at 1.81 to 1.89 Å and 1 N at 2.06 Å [FeC₅N octahedron]", "C1, C2, C3, C4 and C5": "1 N at 1.17 to 1.18 Å and 1 Fe at 1.81 to 1.89 Å (N–C–Fe 177 to 180°)", "O1, O2, O3, O4 and O6": "2 H at 0.97 to 0.98 Å (102 to 105° apart) and 2 Na at 2.30 to 2.52 Å (Na–O–Na 85 to 126°)", "O5 and O7": "2 H at 0.97 to 0.98 Å (105 to 106° apart) and 1 Na at 2.25 to 2.38 Å", "N1 and N5": "1 C at 1.18 Å and 1 Na at 2.53 Å", "N2 and N4": "1 C at 1.17 Å and 2 Na at 2.49 to 2.73 Å", "N3": "3 H (1 at 1.01 and 2 at 1.02 Å) and 1 Fe at 2.06 Å", "N6": "1 C at 1.18 Å", "H1, H7, H13, H15 and H16": "1 O at 0.97 to 0.98 Å, facing 1 N at 1.88 to 1.92 Å (O–H···N 164 to 172°)", "H2, H3, H4, H6, H11, H12, H14 and H17": "1 O at 0.97 Å, facing 1 N at 2.02 to 2.20 Å (O–H···N 144 to 173°)", "H5": "1 N at 1.01 Å, facing 1 N at 2.52 Å (N–H···N 132°)", "H8": "1 O at 0.98 Å, facing 1 O at 1.80 Å (O–H···O 169°)", "H9 and H10": "1 N at 1.02 Å, facing 1 N at 2.31 to 2.42 Å (N–H···N 151 to 168°)"}, "shortest_distances_of_other_pairs_Å": {"Na–Na": 3.24}, "lowest_mixture_of_other_formulas": [{"formula": "NH3", "space_group": "P2_13", "share_of_atoms": 0.444, "formation_energy_eV_per_atom": -0.365, "structure_is_from": "the Materials Project"}, {"formula": "Na2CO3", "space_group": "C2/m", "share_of_atoms": 0.205, "formation_energy_eV_per_atom": -1.909, "structure_is_from": "the Materials Project"}, {"formula": "NH4CH2O2N", "space_group": "Ibam", "share_of_atoms": 0.188, "formation_energy_eV_per_atom": -0.731, "structure_is_from": "the Materials Project"}, {"formula": "C", "share_of_atoms": 0.068}, {"formula": "Fe3O4", "space_group": "Fd-3m", "share_of_atoms": 0.06, "formation_energy_eV_per_atom": -1.677, "structure_is_from": "the Materials Project"}, {"formula": "NaCON", "space_group": "R-3c", "share_of_atoms": 0.034, "formation_energy_eV_per_atom": -1.156, "structure_is_from": "our own calculations"}], "energy_above_that_mixture_meV_per_atom": 111}, "measured": ["The calculation began from the structure of COD 1536448 (Parise et al., Inorganica Chimica Acta 319, 199, 2001).", "Measured: volume 10.20 Å³/atom (diffraction)."], "structure": {"cell": {"a": 8.135, "b": 9.379, "c": 11.165, "alpha": 92.97, "beta": 102.44, "gamma": 114.12}, "sites": [["Na", "2i", 0.0052, 0.0781, 0.2612], ["Na", "2i", 0.0366, 0.3348, 0.9525], ["Na", "2i", 0.3659, 0.1273, 0.6504], ["Fe", "2i", 0.3476, 0.6215, 0.6555], ["C", "2i", 0.1355, 0.4938, 0.7056], ["C", "2i", 0.2304, 0.7537, 0.6028], ["C", "2i", 0.4428, 0.2481, 0.397], ["C", "2i", 0.4465, 0.7381, 0.8095], ["C", "2i", 0.4659, 0.4933, 0.7078], ["O", "2i", 0.0844, 0.1462, 0.6433], ["O", "2i", 0.0808, 0.3161, 0.1735], ["O", "2i", 0.1323, 0.9468, 0.1342], ["O", "2i", 0.2219, 0.6242, 0.0406], ["O", "2i", 0.3111, 0.3431, 0.9359], ["O", "2i", 0.3206, 0.0238, 0.84], ["O", "2i", 0.3357, 0.8698, 0.3312], ["N", "2i", 0.0036, 0.4174, 0.7395], ["N", "2i", 0.1567, 0.8362, 0.5761], ["N", "2i", 0.238, 0.4844, 0.4823], ["N", "2i", 0.3119, 0.1676, 0.4296], ["N", "2i", 0.4556, 0.5835, 0.2561], ["N", "2i", 0.4923, 0.1889, 0.0892], ["H", "2i", 0.0038, 0.1409, 0.5626], ["H", "2i", 0.0245, 0.383, 0.198], ["H", "2i", 0.2158, 1.0191, 0.092], ["H", "2i", 0.0931, 0.2376, 0.6932], ["H", "2i", 0.0971, 0.4407, 0.4536], ["H", "2i", 0.2134, 0.3863, 0.2025], ["H", "2i", 0.2294, 0.7668, 0.3214], ["H", "2i", 0.2188, 0.9299, 0.202], ["H", "2i", 0.2675, 0.3888, 0.4802], ["H", "2i", 0.2896, 0.5461, 0.4163], ["H", "2i", 0.3217, 0.9389, 0.3921], ["H", "2i", 0.306, 0.6818, 0.9919], ["H", "2i", 0.3037, 0.6231, 0.1182], ["H", "2i", 0.3697, 0.9452, 0.8474], ["H", "2i", 0.3744, 0.0871, 0.9225], ["H", "2i", 0.3825, 0.3045, -0.0042], ["H", "2i", 0.3909, 0.391, 0.8825]], "relaxed_in": "r²SCAN+rVV10", "before_relaxation": {"source": "a measured one from the Crystallography Open Database", "space_group": "P-1", "cell": {"a": 8.272, "b": 9.603, "c": 11.353, "alpha": 92.01, "beta": 102.65, "gamma": 114.06}, "sites": [["Na", "2i", 0.0066, 0.081, 0.2667], ["Na", "2i", 0.0339, 0.3348, 0.9523], ["Na", "2i", 0.364, 0.1309, 0.6456], ["Fe", "2i", 0.3481, 0.6241, 0.6594], ["C", "2i", 0.1367, 0.4961, 0.7106], ["C", "2i", 0.2325, 0.7571, 0.6063], ["C", "2i", 0.4399, 0.2478, 0.3927], ["C", "2i", 0.4476, 0.7413, 0.8129], ["C", "2i", 0.4642, 0.4927, 0.712], ["O", "2i", 0.0799, 0.1442, 0.6417], ["O", "2i", 0.0824, 0.3141, 0.1745], ["O", "2i", 0.1302, 0.9485, 0.1297], ["O", "2i", 0.2215, 0.6256, 0.0413], ["O", "2i", 0.3057, 0.3413, 0.9422], ["O", "2i", 0.3169, 0.0256, 0.8391], ["O", "2i", 0.3434, 0.8683, 0.332], ["N", "2i", 0.0103, 0.4205, 0.7429], ["N", "2i", 0.1625, 0.8377, 0.5798], ["N", "2i", 0.24, 0.4925, 0.489], ["N", "2i", 0.3125, 0.1723, 0.4237], ["N", "2i", 0.4648, 0.5854, 0.2554], ["N", "2i", 0.4929, 0.1872, 0.0906], ["H", "2i", 0.0023, 0.1404, 0.564], ["H", "2i", 0.0325, 0.3823, 0.1965], ["H", "2i", 0.065, 0.981, 0.063], ["H", "2i", 0.1029, 0.2385, 0.6874], ["H", "2i", 0.1182, 0.4514, 0.4718], ["H", "2i", 0.2114, 0.3671, 0.2108], ["H", "2i", 0.2448, 0.7741, 0.3387], ["H", "2i", 0.2544, 0.9953, 0.1223], ["H", "2i", 0.2772, 0.4177, 0.4889], ["H", "2i", 0.2779, 0.5519, 0.4332], ["H", "2i", 0.2897, 0.908, 0.2656], ["H", "2i", 0.2965, 0.6774, 0.9892], ["H", "2i", 0.3066, 0.6345, 0.1173], ["H", "2i", 0.3697, 0.9537, 0.8394], ["H", "2i", 0.3772, 0.0902, 0.916], ["H", "2i", 0.381, 0.3122, 0.0034], ["H", "2i", 0.3838, 0.3963, 0.8923]]}}, "notes_on_the_results": {"notes": ["Its volume ends 6% smaller than in the measured structure from which it began.", "Through its 4 O and 2 N, Na1 shares a face with 1 Na, and corners with 3 Na (Na–O/N–Na 122 to 130°). Through its 5 O and 1 N, Na2 shares an edge with 1 Na, and corners with 2 Na (Na–O–Na 122 to 126°). Through its 3 O and 3 N, Na3 shares a face with 1 Na, and a corner with 1 Na (Na–N–Na 130°). That count leaves out Fe and C.", "Started from a learned potential's guess instead, DFT ends with 18 of the 78 atoms over 0.15 Å from the places that are given, by up to 0.78 Å for H, in a cell that is strained by up to 3%. That is 34 meV higher for all 78 atoms together.", "The formation energy is relative to bcc Na, ferromagnetic bcc Fe, graphite, O₂ molecules, N₂ molecules and H₂ molecules.", "No other structure of this formula was found to lie lower.", "No moments survive from a start with parallel spins.", "The band gap is direct, at the zone-boundary point k = (0, 0, 0.5). Here k is in the reciprocal axes of the conventional cell."]}, "run_times": {"relaxation_and_ground_state": ["The learned potential PET-OMat, first guess at the structure, which DFT may not use (78 atoms): 45 s on 4 vCPUs (AMD EPYC).", "r²SCAN+rVV10 single point, 4 runs (78 atoms): from 23 s (12 k-points, spin-polarised) to 31 s (60 k-points) on 16 vCPUs (AMD EPYC), summing to 1.8 min.", "r²SCAN+rVV10 relaxation, 4 runs (78 atoms): from 21 s (18 k-points, 2 steps) to 64 s (18 k-points, 13 steps) on 16 vCPUs (AMD EPYC), summing to 2.6 min.", "r²SCAN+rVV10 single point with band energies, 2 runs (78 atoms, 18 k-points): 21 s (bands at 22 k-points) and 37 s (bands at 65 k-points) on 16 vCPUs (AMD EPYC).", "Together these used 89 vCPU-minutes."]}}